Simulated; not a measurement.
{"formula": "TbPO4", "space_group": "I4_1/amd", "property": "the electronic and static permittivities, Born charges and optical vibrations at Γ", "method": {"name": "the dielectric response, starting from the crystal as relaxed in r²SCAN0", "program": "our DFT code", "run_in": "r²SCAN0", "as_run": ["Our DFT code calculated the response to a field and the vibrations at Γ by perturbation theory in r²SCAN0, for the relaxed crystal."], "by_quantity": ["birefringence: r²SCAN0, of the electrons alone, at long wavelengths; in size", "refractive index: r²SCAN0, of the electrons alone, at long wavelengths"], "in_general": "Perturbation theory gives the electronic permittivity and, except in most magnets, the Born charges. Where it can't take the ground state's functional, another stands in. Harmonic vibrations give the ions' part. Against measurements, r²SCAN's electronic permittivity was typically 5% off (HSE06's 2%), at worst 31% high or 66% low, and the top frequency 3%. Across 120 crystals, r²SCAN's static permittivity was typically 4% off below 20, and 21% above. Our DFT code gives the electrons' response and force constants. A repeat uses VASP. Our own scripts take slopes where runs give only forces or Berry phases, impose symmetry and sum rules, find the modes, and apply Gonze and Lee's formulas.", "caveats": ["Our PAW files hold the 4f electrons of Tb in the core, as those of a trivalent ion, so its 4f moments and levels are left out unless a method treats that shell by name."]}, "notes": ["Our DFT code calculated the response to a field and the vibrations at Γ by perturbation theory in r²SCAN0, for the relaxed crystal."], "values": {"electronic_permittivity": 2.94, "static_permittivity": 7.9, "refractive_index": 1.714, "birefringence": 0.09, "lowest_optical_vibration_at_Γ_in_cm⁻¹": 121, "highest_vibration_at_Γ_without_the_longitudinal_shift_in_cm⁻¹": 1097, "highest_vibration_at_Γ_with_the_longitudinal_shift_in_cm⁻¹": 1227}, "structure": {"origin_choice": 2, "cell": {"a": 6.894, "c": 6.019}, "sites": [["Tb", "4a", 0, 0.75, 0.125], ["P", "4b", 0, 0.25, 0.375], ["O", "16h", 0, 0.0761, 0.217]], "relaxed_in": "r²SCAN0", "starting_structure": "a measured one from the Crystallography Open Database"}, "notes_on_the_results": {"notes": ["Electronic permittivity ε∞, with the ions held: 2.83 in the plane of a and b and 3.14 along c, with a mean of 2.94. Well below the gap and above the vibrations, the mean gives a refractive index of 1.714, and the birefringence is 0.090, with the higher index for a field along c.", "Born charges in e, as means over directions: Tb +3.91, P +3.75 (principal values +3.43, +3.43 and +4.39), O −1.92 (principal values −2.88, −1.80 and −1.07).", "Static permittivity, with the ions free and the cell held: 7.63 in the plane of a and b and 8.54 along c, with a mean of 7.93. Of the 4.99 that the ions add to the mean, 2.39 comes from the vibration at 204 cm⁻¹ (kinetic energy 48% O, 35% Tb and 16% P), 1.44 from that at 278 cm⁻¹ (53% O, 36% Tb and 10% P) and 0.48 from that at 1028 cm⁻¹ (59% O and 41% P). The polar vibrations' mean frequency, weighted by what each adds and taken over inverse squares, is 252 cm⁻¹.", "Optical vibrations at Γ, without the longitudinal shift, run from 121 to 1097 cm⁻¹, and number 33. The lowest one's kinetic energy is 100% O, and the highest one's 55% O and 45% P. With the field that a long polar wave brings, the highest frequency in any direction is 1227 cm⁻¹."]}, "run_times": {"this_calculation": ["Our DFT code, r²SCAN0 DFPT Γ-point phonons with their ground state (12 atoms, 4×4×4 k-mesh): 11 min on 16 vCPUs (AMD EPYC).", "Our DFT code, r²SCAN0 single point (12 atoms, 3×3×3 k-mesh): 22 s on 16 vCPUs (AMD EPYC).", "Our DFT code, r²SCAN0 DFPT permittivity and Born charges with their ground state (12 atoms, 3×3×3 k-mesh): 1.8 min on 16 vCPUs (AMD EPYC).", "Together these used 3.5 vCPU-hours."]}}